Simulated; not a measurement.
{"formula": "HgCd2S3", "space_group": "Cc", "property": "infrared spectrum", "method": {"name": "r²SCAN+rVV10, from the harmonic vibrations at Γ and the Born charges, with the response to a field in r²SCAN", "program": "dft", "known_error": "In our tests of r²SCAN on 200 measured infrared and Raman lines of 41 crystals, half of the frequencies were within 1.6% and nine in ten within 7%, soft ones worst, but no intensity was compared with a measurement."}, "notes": ["By symmetry, the optical modes are 16A′ + 17A″, seen in both Raman and infrared spectra.", "Only a few kinds of bond are examined in naming a mode's motion, so it may also stretch others.", "The lines are at their harmonic, transverse frequencies. Stability away from Γ wasn't calculated. Intensities are areas, averaged over directions and for a mole of the formula as it's written. A relative one has the largest as 100. Brackets give the direction of the field that is absorbed. Only the main shares of the kinetic energy are given.", "The values leave out spin–orbit coupling.", "The remaining notes are on the crystal's structure and ground state.", "Without spin–orbit coupling, a narrow gap in r²SCAN+rVV10 of a compound of Sb, Te, Hg or Tl can be too wide as well as too narrow."], "caution": "Some of these results are doubtful; see the notes after them.", "values": {"infrared_active_lines": 33, "strongest_line_cm-1": 214, "its_intensity_km_per_mol": 607, "total_intensity_km_per_mol": 1902, "highest_polar_longitudinal_frequency_cm-1": 299, "lines": [{"frequency_cm-1": 25, "symmetry": "A″ (∥ b)", "relative_intensity": 0, "raman_active": true, "kinetic_energy": "Hg 76%, Cd 15%"}, {"frequency_cm-1": 27, "symmetry": "A′ (⊥ b)", "relative_intensity": 0, "raman_active": true, "kinetic_energy": "Hg 68%, Cd 23%"}, {"frequency_cm-1": 34, "symmetry": "A″ (∥ b)", "relative_intensity": 0, "raman_active": true, "kinetic_energy": "Hg 57%, Cd 33%"}, {"frequency_cm-1": 35, "symmetry": "A′ (⊥ b)", "relative_intensity": 0, "raman_active": true, "kinetic_energy": "Hg 46%, Cd 44%"}, {"frequency_cm-1": 41, "symmetry": "A′ (⊥ b)", "relative_intensity": 0, "raman_active": true, "kinetic_energy": "Cd 61%, Hg 27%"}, {"frequency_cm-1": 47, "symmetry": "A″ (∥ b)", "relative_intensity": 0, "raman_active": true, "kinetic_energy": "Cd 70%, Hg 18%"}, {"frequency_cm-1": 53, "symmetry": "A″ (∥ b)", "relative_intensity": 0, "raman_active": true, "kinetic_energy": "Cd 57%, Hg 33%"}, {"frequency_cm-1": 57, "symmetry": "A′ (⊥ b)", "relative_intensity": 0, "raman_active": true, "kinetic_energy": "Cd 70%, Hg 19%"}, {"frequency_cm-1": 63, "symmetry": "A′ (⊥ b)", "relative_intensity": 0, "raman_active": true, "kinetic_energy": "Cd 78%"}, {"frequency_cm-1": 65, "symmetry": "A″ (∥ b)", "relative_intensity": 0, "raman_active": true, "kinetic_energy": "Cd 80%"}, {"frequency_cm-1": 112, "symmetry": "A″ (∥ b)", "relative_intensity": 0, "raman_active": true, "kinetic_energy": "Cd 61%, Hg 35%"}, {"frequency_cm-1": 117, "symmetry": "A′ (⊥ b)", "relative_intensity": 0, "raman_active": true, "kinetic_energy": "Cd 71%, Hg 24%"}, {"frequency_cm-1": 124, "symmetry": "A′ (⊥ b)", "relative_intensity": 0, "raman_active": true, "kinetic_energy": "Cd 82%"}, {"frequency_cm-1": 124, "symmetry": "A″ (∥ b)", "relative_intensity": 0, "raman_active": true, "kinetic_energy": "Cd 82%"}, {"frequency_cm-1": 130, "symmetry": "A″ (∥ b)", "relative_intensity": 0, "raman_active": true, "kinetic_energy": "Cd 89%"}, {"frequency_cm-1": 211, "symmetry": "A′ (⊥ b)", "relative_intensity": 95, "raman_active": true, "kinetic_energy": "S 83%", "motion": "stretches Hg–S and Cd–S"}, {"frequency_cm-1": 214, "symmetry": "A″ (∥ b)", "relative_intensity": 99, "raman_active": true, "kinetic_energy": "S 80%, Cd 17%", "motion": "stretches Cd–S and Hg–S"}, {"frequency_cm-1": 214, "symmetry": "A′ (⊥ b)", "relative_intensity": 100, "raman_active": true, "kinetic_energy": "S 79%, Cd 18%", "motion": "stretches Cd–S and Hg–S"}, {"frequency_cm-1": 239, "symmetry": "A″ (∥ b)", "relative_intensity": 0, "raman_active": true, "kinetic_energy": "S 88%", "motion": "stretches Hg–S and Cd–S"}, {"frequency_cm-1": 241, "symmetry": "A′ (⊥ b)", "relative_intensity": 0, "raman_active": true, "kinetic_energy": "S 87%", "motion": "stretches Cd–S and Hg–S"}, {"frequency_cm-1": 255, "symmetry": "A″ (∥ b)", "relative_intensity": 0, "raman_active": true, "kinetic_energy": "S 89%", "motion": "stretches Cd–S and Hg–S"}, {"frequency_cm-1": 262, "symmetry": "A′ (⊥ b)", "relative_intensity": 8, "raman_active": true, "kinetic_energy": "S 87%", "motion": "stretches Cd–S"}, {"frequency_cm-1": 267, "symmetry": "A′ (⊥ b)", "relative_intensity": 1, "raman_active": true, "kinetic_energy": "S 88%", "motion": "stretches Cd–S"}, {"frequency_cm-1": 267, "symmetry": "A″ (∥ b)", "relative_intensity": 3, "raman_active": true, "kinetic_energy": "S 90%", "motion": "stretches Cd–S"}, {"frequency_cm-1": 273, "symmetry": "A′ (⊥ b)", "relative_intensity": 1, "raman_active": true, "kinetic_energy": "S 95%", "motion": "stretches Cd–S and Hg–S"}, {"frequency_cm-1": 274, "symmetry": "A″ (∥ b)", "relative_intensity": 0, "raman_active": true, "kinetic_energy": "S 96%", "motion": "stretches Hg–S and Cd–S"}, {"frequency_cm-1": 279, "symmetry": "A″ (∥ b)", "relative_intensity": 0, "raman_active": true, "kinetic_energy": "S 96%", "motion": "stretches Cd–S"}, {"frequency_cm-1": 280, "symmetry": "A′ (⊥ b)", "relative_intensity": 0, "raman_active": true, "kinetic_energy": "S 98%", "motion": "stretches Cd–S"}, {"frequency_cm-1": 292, "symmetry": "A″ (∥ b)", "relative_intensity": 0, "raman_active": true, "kinetic_energy": "S 92%", "motion": "stretches Cd–S"}, {"frequency_cm-1": 292, "symmetry": "A′ (⊥ b)", "relative_intensity": 0, "raman_active": true, "kinetic_energy": "S 93%", "motion": "stretches Cd–S"}, {"frequency_cm-1": 293, "symmetry": "A″ (∥ b)", "relative_intensity": 0, "raman_active": true, "kinetic_energy": "S 93%", "motion": "stretches Cd–S"}, {"frequency_cm-1": 294, "symmetry": "A′ (⊥ b)", "relative_intensity": 0, "raman_active": true, "kinetic_energy": "S 92%", "motion": "stretches Cd–S"}, {"frequency_cm-1": 299, "symmetry": "A″ (∥ b)", "relative_intensity": 0, "raman_active": true, "kinetic_energy": "S 97%", "motion": "stretches Cd–S"}]}, "structure": {"cell": {"a": 7.182, "b": 12.436, "c": 7.188, "beta": 109.53}, "sites": [["Hg", "4a", 0, 0.0841, 0], ["Cd", "4a", 0.0001, 0.25, 0.5002], ["Cd", "4a", 0.4985, 0.0829, 0.5002], ["S", "4a", 0.3729, 0.4159, 0.123], ["S", "4a", 0.3739, 0.2483, 0.6266], ["S", "4a", 0.3774, 0.0837, 0.1266]], "relaxed_in": "r²SCAN+rVV10", "starting_structure": "a calculated one from the Alexandria database"}, "ground_state": {"method": "r²SCAN+rVV10", "program": "dft", "energy_above_hull_meV_per_atom": 18, "magnetic_order": "none"}, "notes_on_the_results": {"notes": ["The second strongest line, at 214 cm⁻¹, is 99% as strong as the strongest, so a small error could make them change places.", "The Born charges, as means over directions and each element's atoms, are 2.63 for Hg, 2.24 for Cd and −2.37 for S."]}, "run_times": {"this_property": ["r²SCAN+rVV10 finite-difference Γ-point phonons with their ground state (12 atoms, 84 k-points): 3.2 min on 16 vCPUs (AMD EPYC).", "r²SCAN DFPT permittivity and Born charges with their ground state (12 atoms, 84 k-points, 288-point k-mesh for the density and further k-points of its own for the field's response): 4.7 min on 16 vCPUs (AMD EPYC).", "Together these used 2.1 vCPU-hours."]}}